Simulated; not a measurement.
{"formula": "SrPd4GaSn2", "space_group": "R-3m", "property": "Bader charges", "method": {"name": "r²SCAN, with Bader's analysis of the density", "program": "our DFT code", "known_error": "In our tests on over 100 crystals, our DFT code's and VASP's mean charges of an element differed by 0.01 e in the median, and by about 0.3 e at most, in perchlorates, where our DFT code's match a calculation with all the electrons."}, "notes": ["Sites are numbered by element in the order of the structure's list, and are given only where an element's atoms differ by 0.05 e or more.", "A Bader charge is not an oxidation state: in a salt it's usually smaller, and in an alloy it also counts how the atoms share the space.", "Our own script averages the atoms' charges, and gives any maximum of the density on a bond between two like atoms of a non-metal or metalloid to those atoms.", "Electrons between the atoms, as in an electride, count as an atom's unless the density has a maximum there.", "The values leave out spin–orbit coupling."], "values": {"mean_charges_e": {"Sr": 1.42, "Pd": -0.69, "Ga": 0.64, "Sn": 0.35}, "charges_of_unlike_sites_e": {"Pd1": -0.44, "Pd2": -0.93}, "mean_basin_volumes_Å3": {"Sr": 20.2, "Pd": 21.2, "Ga": 12.0, "Sn": 22.4}}, "structure": {"cell": {"a": 4.495, "c": 27.783}, "sites": [["Sr", "3a", 0, 0, 0], ["Pd", "6c", 0, 0, 0.1416], ["Pd", "6c", 0, 0, 0.4116], ["Ga", "3b", 0, 0, 0.5], ["Sn", "6c", 0, 0, 0.2442]], "relaxed_in": "r²SCAN", "starting_structure": "a calculated one from the Alexandria database"}, "ground_state": {"method": "r²SCAN", "program": "our DFT code", "energy_above_hull_meV_per_atom": 86, "magnetic_order": "none"}, "run_times": {"this_property": ["Our DFT code, r²SCAN single point with Bader charges (8 atoms, 722 k-points): 28 s on 4 vCPUs (AMD EPYC)."]}}